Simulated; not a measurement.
{"formula": "CaS", "space_group": "Fm-3m", "property": "the optical frequencies, with the atoms that move in each", "method": {"name": "lattice dynamics at Γ, starting from the crystal as relaxed in PBEsol", "program": "our DFT code", "run_in": "PBEsol", "as_run": ["Our DFT code calculated the vibrations at Γ by perturbation theory in PBEsol, for the relaxed crystal."], "in_general": "The harmonic frequencies at the zone centre of the primitive cell are calculated in the ground state's own method and magnetic order, for a metal or an insulator. They leave out the longitudinal shift, anharmonicity and the rest of the zone, so they can't show that a crystal is stable. Against 15 or more crystals' measurements, r²SCAN's and HSE06's highest frequency was typically 2 or 3% off, more if soft. Our DFT code gives the force constants, or VASP the forces on displaced atoms, from which our own scripts take them. The scripts impose the crystal's symmetry and the acoustic sum rule, and find the modes."}, "notes": ["Our DFT code calculated the vibrations at Γ by perturbation theory in PBEsol, for the relaxed crystal."], "structure": {"cell": {"a": 5.633}, "sites": [["Ca", "4a", 0, 0, 0], ["S", "4b", 0.5, 0.5, 0.5]], "relaxed_in": "PBEsol", "starting_structure": "a measured one from the Crystallography Open Database"}, "values": {"lowest_optical_vibration_at_Γ_in_cm⁻¹": 230, "highest_vibration_at_Γ_without_the_longitudinal_shift_in_cm⁻¹": 230}, "notes_on_the_results": {"notes": ["Optical vibrations at Γ in cm⁻¹: 230 (×3). Its kinetic energy is 56% S and 44% Ca. In a polar crystal these are the transverse frequencies.", "Each element's frequency in cm⁻¹, if one of its atoms moved in every primitive cell, all in step, with the other atoms held, as a root mean square over sites and directions: Ca 153 and S 171. That leaves out the forces between an atom and its own copies, the nearest 4.0 Å away, so an atom that moved alone could be far faster. The root mean square of all the frequencies at Γ, with the three acoustic ones as zero, is 162 cm⁻¹."]}, "run_times": {"this_calculation": ["Our DFT code, PBEsol DFPT Γ-point phonons with their ground state (2 atoms, 6×6×6 k-mesh): 3 s on 4 vCPUs (AMD EPYC)."]}}